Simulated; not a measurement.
{"formula": "HfPd2Cu", "space_group": "P4/mmm", "property": "optical response and colour of a metal", "method": {"name": "r²SCAN", "program": "dft", "known_error": "In our tests on 21 metals, its reflectance near 633 nm missed the measured one by 4 percentage points in the median, but by 19 to 28 in copper, TiN and AuAl₂, and in an earlier test by 38 in VN."}, "notes": ["The spectrum is that of independent particles, without local fields or spin–orbit coupling. The free electrons' damping isn't calculated, but taken as 0.1 eV. The transitions between bands are smeared by 0.1 eV, and their lifetimes, which would smooth peaks and dips, are left out.", "A reflectance is a flat surface's at normal incidence, and the colour is that of its mirror reflection in daylight. They and ε are means over polarisations. The film is free-standing and has that mean ε, and the sunlight is AM1.5G. The sphere is far smaller than the wavelength, and a value for a range is a mean over photon energy. The dip is the lowest clear local minimum from 390 to 750 nm, and its place is only rough.", "r²SCAN puts the filled d bands of Cu too high, so any transitions from them begin too low, in a true metal by some tenths of an eV.", "The lowest plasmon is taken as the first energy at which ε₁ rises through zero with an ε₂ under 2, or under 5 if that zero is sharp. The strongest peak of energy loss can lie far higher. Over 8 eV ε₁ often grazes zero, so the plasmon can be many eV wide, and another zero could have counted. Its energy hasn't been tested against measurement."], "caution": "The crystal's structure or ground state is in some doubt; see the notes after the results.", "values": {"unscreened_plasma_energy_of_free_electrons_eV": 4.97, "least_unscreened_plasma_energy_over_polarisations_eV": 4.03, "polarisation_of_plasmon_and_onset": "across c", "lowest_plasmon_eV": 11.16, "interband_onset_eV": null, "reflectance_percent": {"450 nm": 43, "550 nm": 50, "633 nm": 47, "650 nm": 46}, "permittivity_at_633_nm": {"ε1": 5.6, "ε2": 19}, "dip_in_reflectance": {"wavelength_nm": 420, "reflectance_percent": 38}, "interband_ε2": {"0.5 eV": 11, "0.75 eV": 18, "1 eV": 15, "1.25 eV": 19, "1.5 eV": 17, "2 eV": 18, "3 eV": 11, "5 eV": 13}, "colour_CIELAB": {"L*": 76, "a*": -6, "b*": 6, "C*": 9}, "sunlight_absorbed_by_an_opaque_piece_percent": 48, "daylight_through_a_10_nm_film_percent": 24, "width_of_hyperbolic_range_eV": 0.0, "absorption_of_a_small_sphere_in_water_um2_per_um3": {"400 to 700 nm": 14, "700 to 1350 nm": 7.2}, "mean_interband_ε2_from_800_to_2500_nm": 17}, "structure": {"cell": {"a": 3.345, "c": 5.587}, "sites": [["Hf", "1a", 0, 0, 0], ["Pd", "2h", 0.5, 0.5, 0.2613], ["Cu", "1b", 0, 0, 0.5]], "relaxed_in": "r²SCAN", "starting_structure": "a calculated one from the Alexandria database"}, "ground_state": {"method": "r²SCAN", "program": "dft", "energy_above_hull_meV_per_atom": 90, "magnetic_order": "none"}, "notes_on_the_results": {"notes": ["The free electrons' plasma energy is 4.97 eV (5.4 across c and 4.0 along c). The plasmon is given for light polarised across c, where the crystal conducts best. That polarisation's ε₁ first rises through zero at 1.38 eV, but with an ε₂ of 14 that is too damped to count as a plasmon. The lowest zero that is sharp, or has little loss, is the plasmon at 11.16 eV.", "Up to 8 eV, the mean ε₂ of the transitions between bands has local peaks of 18 at 2.3 eV and 16 at 3.5 eV. For light polarised across c, the ε₂ of the transitions between bands is already over 1 at 0.3 eV, the lowest energy that is looked at, so no onset is given. A clear window, in which it stays under 1 just above the plasmon, is looked for only where the plasmon lies under 5 eV.", "At 633 nm, by axis, ε is 8.7 + 12i across c and −0.55 + 31i along c. Depending on the polarisation, it reflects 40% across c and 61% along c, a contrast of 21 points.", "Between 0.5 and 5 eV, a small sphere of it in water absorbs with its most prominent peak at 2.79 eV, where its cross-section for each volume is 21 μm² per μm³ and ε is 0.28 + 11i for the polarisation that absorbs most. By 5 eV that cross-section has risen further, to 41. The sphere's plasmon needs ε₁ near −3.5 and a small ε₂.", "From 3.55 eV to 4.65 eV, ε₁ is negative for one polarisation and positive for another, and that is the widest of several such stretches. But to count as hyperbolic it has to be larger in size than ε₂ in both, and no such range is 0.05 eV wide. Within that stretch it comes nearest at 4.00 eV, where ε is 3.4 + 13i across c and −2.7 + 9.7i along c.", "The remaining notes are on the crystal's structure and ground state.", "Another structure of this formula, one from OQMD in space group I4/mmm, lies 69 meV per atom below the crystal."]}, "run_times": {"this_property": ["r²SCAN single point with independent-particle optics (4 atoms, 968 k-points, 484-point k-mesh for the optics, 77 bands, k·p interpolation between the k-points): 70 s on 4 vCPUs (Intel Xeon)."]}}